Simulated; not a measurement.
{"formula": "PbCu6O2(SeO3)2Cl5", "space_group": "C2/m", "property": "electric field gradients and quadrupole couplings", "method": {"name": "r²SCAN+U+rVV10 (U = 3 eV on Cu)", "program": "dft", "known_error": "In our tests on 74 crystals, none a known magnet or with a U, 83 quadrupole couplings lay typically 10% from the measured ones, but small ones can be far off, and in four salts with nearly degenerate d orbitals Fe's Mössbauer splittings were mostly 1.6 to 3 times too large."}, "notes": ["The gradients are for atoms at rest. Vzz is the tensor's principal value of largest size. A coupling is the size of eQVzz/h, for the isotope's tabulated quadrupole moment Q (Stone, IAEA, INDC(NDS)-0833, 2021). A site's number counts its element's sites in the structure's order.", "Spin–orbit coupling is left out, which can move the gradients at and beside Pb. In our tests it moved some heavy elements' by next to nothing, and Bi's in Bi₂Se₃ by over half.", "We haven't compared a gradient at Pb with measurement, so the known error doesn't cover it.", "The gradients are those of the magnetic state, whose order, uneven filling of the orbitals or slight distortion can give a site a gradient or an asymmetry that the structure's symmetry forbids. Where it makes a site's atoms differ, the largest is given. An NQR line leaves out the hyperfine field of that order, which would split it.", "The remaining notes are on the crystal's structure and ground state.", "In our tests on ten oxides and oxychlorides of divalent Cu, the gap in r²SCAN with a U missed measured ones by 0.4 eV on average, and was from 1.0 too narrow to 0.4 too wide.", "r²SCAN+U+rVV10 can choose the wrong magnetic order, or give one to a crystal that really has none.", "Where Cu is beyond divalent, the gap and the moments can be false: r²SCAN with a U gave both to LaCuO₃, whose films are paramagnetic metals (Wang et al., arXiv:2504.07369, 2025)."], "caution": "Some of these results are doubtful; see the notes after them.", "values": {"sites": {"Pb": {"Vzz_1e21_V_per_m2": -25.2, "asymmetry": 0.23}, "Cu1": {"Vzz_1e21_V_per_m2": -11.7, "asymmetry": 0.12, "Vzz_axis": "towards a neighbouring Cl", "isotope": "63Cu", "quadrupole_coupling_size_MHz": 62.1, "highest_NQR_line_MHz": 31.2}, "Cu2": {"Vzz_1e21_V_per_m2": -11.2, "asymmetry": 0.01, "Vzz_axis": "towards a neighbouring Cl", "isotope": "63Cu", "quadrupole_coupling_size_MHz": 59.5, "highest_NQR_line_MHz": 29.8}, "Cu3": {"Vzz_1e21_V_per_m2": -11.9, "asymmetry": 0.28, "Vzz_axis": "along b", "isotope": "63Cu", "quadrupole_coupling_size_MHz": 63.2, "highest_NQR_line_MHz": 32.0}, "Cu4": {"Vzz_1e21_V_per_m2": 18.6, "asymmetry": 0.22, "Vzz_axis": "along a (towards a neighbouring O)", "isotope": "63Cu", "quadrupole_coupling_size_MHz": 98.7, "highest_NQR_line_MHz": 49.8}, "Cu5": {"Vzz_1e21_V_per_m2": -12.1, "asymmetry": 0.26, "Vzz_axis": "along b", "isotope": "63Cu", "quadrupole_coupling_size_MHz": 64.6, "highest_NQR_line_MHz": 32.7}, "Cu6": {"Vzz_1e21_V_per_m2": -12.8, "asymmetry": 0.24, "Vzz_axis": "at 88° to its shortest bond (to O)", "isotope": "63Cu", "quadrupole_coupling_size_MHz": 67.9, "highest_NQR_line_MHz": 34.3}, "Se1": {"Vzz_1e21_V_per_m2": -36.4, "asymmetry": 0.12}, "Se2": {"Vzz_1e21_V_per_m2": -36.9, "asymmetry": 0.03}, "Cl1": {"Vzz_1e21_V_per_m2": 8.72, "asymmetry": 0.31, "isotope": "35Cl", "quadrupole_coupling_size_MHz": 17.2, "highest_NQR_line_MHz": 8.74}, "Cl2": {"Vzz_1e21_V_per_m2": 6.98, "asymmetry": 0.17, "isotope": "35Cl", "quadrupole_coupling_size_MHz": 13.8, "highest_NQR_line_MHz": 6.93}, "Cl3": {"Vzz_1e21_V_per_m2": 11.7, "asymmetry": 0.01, "isotope": "35Cl", "quadrupole_coupling_size_MHz": 23.0, "highest_NQR_line_MHz": 11.5}, "Cl4": {"Vzz_1e21_V_per_m2": -13.6, "asymmetry": 0.2, "isotope": "35Cl", "quadrupole_coupling_size_MHz": 26.8, "highest_NQR_line_MHz": 13.5}, "Cl5": {"Vzz_1e21_V_per_m2": 8.35, "asymmetry": 0.05, "isotope": "35Cl", "quadrupole_coupling_size_MHz": 16.5, "highest_NQR_line_MHz": 8.25}, "O1": {"Vzz_1e21_V_per_m2": 12.6, "asymmetry": 0.84, "isotope": "17O", "quadrupole_coupling_size_MHz": 7.82, "highest_NQR_line_MHz": 2.12}, "O2": {"Vzz_1e21_V_per_m2": 2.94, "asymmetry": 0.74, "isotope": "17O", "quadrupole_coupling_size_MHz": 1.82, "highest_NQR_line_MHz": 0.502}, "O3": {"Vzz_1e21_V_per_m2": 13.1, "asymmetry": 0.7, "isotope": "17O", "quadrupole_coupling_size_MHz": 8.09, "highest_NQR_line_MHz": 2.25}, "O4": {"Vzz_1e21_V_per_m2": 2.81, "asymmetry": 0.2, "isotope": "17O", "quadrupole_coupling_size_MHz": 1.74, "highest_NQR_line_MHz": 0.517}, "O5": {"Vzz_1e21_V_per_m2": 14.2, "asymmetry": 0.44, "isotope": "17O", "quadrupole_coupling_size_MHz": 8.76, "highest_NQR_line_MHz": 2.54}, "O6": {"Vzz_1e21_V_per_m2": 14.2, "asymmetry": 0.47, "isotope": "17O", "quadrupole_coupling_size_MHz": 8.76, "highest_NQR_line_MHz": 2.53}}}, "structure": {"cell": {"a": 18.312, "b": 6.056, "c": 15.375, "beta": 119.27}, "sites": [["Pb", "4i", 0.207, 0, 0.3611], ["Cu", "2a", 0, 0, 0], ["Cu", "2d", 0, 0.5, 0.5], ["Cu", "4i", 0.0683, 0, 0.4655], ["Cu", "4i", 0.3482, 0, 0.1636], ["Cu", "4i", 0.4389, 0, 0.0444], ["Cu", "8j", 0.0134, 0.2458, 0.2565], ["Se", "4i", 0.1305, 0, 0.7091], ["Se", "4i", 0.3556, 0, 0.7996], ["Cl", "4i", 0.0632, 0, 0.917], ["Cl", "4i", 0.2124, 0, 0.5598], ["Cl", "4i", 0.2339, 0, 0.1806], ["Cl", "4i", 0.3001, 0, 0.9912], ["Cl", "4i", 0.4138, 0, 0.5543], ["O", "4i", 0.0546, 0, 0.5841], ["O", "4i", 0.0692, 0, 0.3425], ["O", "4i", 0.4395, 0, 0.918], ["O", "4i", 0.4588, 0, 0.1772], ["O", "8j", 0.0951, 0.2199, 0.7454], ["O", "8j", 0.1179, 0.2836, 0.2503]], "relaxed_in": "r²SCAN+U+rVV10 (U = 3 eV on Cu)", "starting_structure": "a measured one from the Crystallography Open Database"}, "ground_state": {"method": "r²SCAN+U+rVV10", "program": "dft", "energy_above_hull_meV_per_atom": 13, "magnetic_order": "antiferromagnetic"}, "notes_on_the_results": {"notes": ["By Löwdin's projections, Cu4's d orbitals hold 9.31 electrons, and dxy + dx²−y² − (dxz + dyz)/2 − dz² is +0.63, with z along the axis of Vzz; Cu5's d orbitals hold 9.30 electrons, and dxy + dx²−y² − (dxz + dyz)/2 − dz² is −0.61, with z along the axis of Vzz; Cu6's d orbitals hold 9.28 electrons, and dxy + dx²−y² − (dxz + dyz)/2 − dz² is −0.63, with z along the axis of Vzz. These counts move charge from anions to cations, so they compare only between sites with like neighbours, and to about 0.03 electron. A positive imbalance makes Vzz more positive, but uneven p orbitals, which aren't counted, often outweigh it.", "Where the asymmetry is near 1, Vzz's sign and axis say little.", "The remaining notes are on the crystal's structure and ground state.", "The electrons with a U may settle in several states, and this is the lowest that a search found in this cell."]}, "run_times": {"this_property": ["r²SCAN+U+rVV10 single point with electric field gradients (44 atoms, 72 k-points, spin-polarised): 4.5 min on 16 vCPUs (AMD EPYC).", "r²SCAN+U+rVV10 single point (44 atoms, 72 k-points, spin-polarised): 5.9 min on 16 vCPUs (AMD EPYC).", "Together these used 2.8 vCPU-hours."]}}